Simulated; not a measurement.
{"formula": "NiPtSi", "space_group": "Pnma", "property": "electric field gradients and quadrupole couplings", "method": {"name": "r²SCAN", "program": "our DFT code", "known_error": "These runs use's own PAW data, which differ from the ground state's."}, "notes": ["The gradients are for atoms at rest. Vzz is the tensor's principal value of largest size. A coupling is the size of eQVzz/h, for the isotope's tabulated quadrupole moment Q (Stone, IAEA, INDC(NDS)-0833, 2021).", "Spin–orbit coupling is left out, which can move the gradients at and beside Pt. In our tests it moved some heavy elements' by next to nothing, and Bi's in Bi₂Se₃ by over half.", "We haven't compared a gradient at Pt with measurement, so the known error doesn't cover it."], "caution": "Some of these results are doubtful; see the notes after them.", "structure": {"cell": {"a": 7.881, "b": 3.907, "c": 5.402}, "sites": [["Ni", "4c", 0.1261, 0.25, 0.0078], ["Pt", "4c", 0.1298, 0.25, 0.5081], ["Si", "4c", 0.3803, 0.25, 0.2672]], "relaxed_in": "r²SCAN", "starting_structure": "a calculated one from the Alexandria database"}, "values": {"sites": {"Ni": {"Vzz_1e21_V_per_m2": 0.39, "asymmetry": 0.91, "isotope": "61Ni", "quadrupole_coupling_size_MHz": 1.52, "highest_NQR_line_MHz": 0.857}, "Pt": {"Vzz_1e21_V_per_m2": -2.35, "asymmetry": 0.5, "Vzz_axis": "at 40° to its shortest bond (to Si)"}, "Si": {"Vzz_1e21_V_per_m2": 0.39, "asymmetry": 0.19}}}, "ground_state": {"method": "r²SCAN", "program": "our DFT code", "energy_above_hull_meV_per_atom": 63, "magnetic_order": "none"}, "notes_on_the_results": {"notes": ["At Pt, a coarser mesh of k-points changes the gradient by 10%.", "By Löwdin's projections in our DFT code, Pt's d orbitals hold 8.99 electrons, and dxy + dx²−y² − (dxz + dyz)/2 − dz² is +0.01, with z along the axis of Vzz. These counts move charge from anions to cations, so they compare only between sites with like neighbours, and to about 0.03 electron. A positive imbalance makes Vzz more positive, but uneven p orbitals, which aren't counted, often outweigh it.", "The gradient at Pt is what is left of large parts that cancel.", "The gradient at Ni is less sure than the known error says. In our repeats of gradients over 0.3 × 10²¹ V/m² that passed our other checks, our DFT code's and VASP's sizes differed by over a quarter at 17 of 48 sites of Ni, against 4% of the sites of most other elements.", "At Ni and Si, a coarser mesh of k-points may change the gradient by up to a quarter, or by 0.04 × 10²¹ V/m² where it is small.", "Where the asymmetry is near 1, Vzz's sign and axis say little.", "The remaining notes are on the crystal's structure and ground state.", "The crystal lies 63 meV per atom above another structure of this formula, one from OQMD in space group P4/nmm."]}, "run_times": {"this_property": ["Our DFT code, r²SCAN single point with electric field gradients (12 atoms, 1,120 k-points): 58 s on 4 vCPUs (Intel Xeon).", "Our DFT code, r²SCAN single point with electric field gradients on a coarser k-mesh as a check (12 atoms, 560 k-points): 29 s on 4 vCPUs (Intel Xeon).", "Our DFT code, r²SCAN single point (12 atoms, 560 k-points): 10 s on 16 vCPUs (AMD EPYC).", "Together these used 8.5 vCPU-minutes."]}}